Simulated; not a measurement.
{"formula": "Ag2BiTe3", "space_group": "Cmcm", "property": "relaxed structure and formation energy", "method": {"name": "r²SCAN+rVV10", "program": "dft"}, "notes": ["DFT took every step of the relaxation. No distortion of lower symmetry was looked for, except any that an order of spins or orbitals brings, so the crystal may be unstable against one.", "The values with spin–orbit coupling rest on a further run, with no atom moved. All the others leave it out. In our tests on four compounds of Pb, formation energies lay 0.12 eV per atom below measured enthalpies on average without the coupling, and 0.03 below with it.", "The hull is built from a list of measured and predicted phases of these elements, in the same method. Most of those were relaxed by a learned potential and then loosely by DFT, which in a few left the potential's cell as it was.", "In our tests the cohesive energies of 22 transition metals missed by 0.4 eV per atom on average, and a compound carries its elements' errors in proportion.", "Without spin–orbit coupling, which lowers free atoms of Tl, Pb, Bi and Po, the cohesive energy is too high.", "The states at the Fermi level are averaged over about 0.1 eV.", "A label such as Ag1 counts that element's sites, in the structure's order.", "The formation energy is relative to fcc Ag, rhombohedral Bi and trigonal Te.", "Our list of phases has no other structure of this formula, so none was compared."], "caution": "Some of these results are doubtful; see the notes after them.", "structure": {"cell": {"a": 6.02, "b": 18.041, "c": 6.087}, "sites": [["Ag", "4c", 0, 0.0782, 0.25], ["Ag", "4c", 0, 0.7533, 0.25], ["Bi", "4c", 0, 0.4102, 0.25], ["Te", "4c", 0, 0.243, 0.25], ["Te", "4c", 0, 0.5904, 0.25], ["Te", "4c", 0, 0.9164, 0.25]], "relaxed_in": "r²SCAN+rVV10", "before_relaxation": {"source": "a calculated one from the Alexandria database", "space_group": "Cc", "cell": {"a": 8.095, "b": 14.034, "c": 8.143, "beta": 110.21}, "sites": [["Ag", "4a", 0, 0.08, 0], ["Ag", "4a", 0.0311, 0.2467, 0.5065], ["Bi", "4a", 0.0207, 0.4162, 0.016], ["Te", "4a", 0.3715, 0.1024, 0.1223], ["Te", "4a", 0.3959, 0.2594, 0.6427], ["Te", "4a", 0.4146, 0.4142, 0.1384]]}}, "values": {"formation_energy_eV_per_atom": -0.071, "energy_above_hull_meV_per_atom": 81, "cohesive_energy_eV_per_atom": 2.8, "band_gap_eV": 0.0, "states_at_fermi_level_per_eV_per_atom": 0.52, "unenhanced_sommerfeld_coefficient_mJ_per_K2_per_mol_of_atoms": 1.23, "density_g_per_cm3": 8.11, "volume_Å3_per_atom": 27.55, "magnetic_order": "none", "formation_energy_with_spin_orbit_eV_per_atom": -0.05, "band_gap_with_spin_orbit_eV": 0.0, "states_at_fermi_level_with_spin_orbit_per_eV_per_atom": 0.5, "dimensions_of_bonding": 3, "is_polar": false, "nearest_neighbours_Å": {"Ag–Te": 2.92, "Bi–Te": 3.01}, "neighbours": {"Ag1": "6 Te at 2.92 to 3.05 Å [AgTe₆ octahedron, angles 86 to 94°]", "Ag2": "6 Te (2 at 2.94, 2 at 3.02 and 2 at 3.04 Å) [AgTe₆ octahedron, angles 86 to 94°]", "Bi": "6 Te at 3.01 to 3.25 Å [BiTe₆ octahedron]", "Te1": "5 Ag (1 at 2.97, 2 at 3.02 and 2 at 3.04 Å) and 1 Bi at 3.02 Å", "Te2": "3 Ag (1 at 2.94 and 2 at 3.02 Å) and 3 Bi (2 at 3.04 and 1 at 3.25 Å)", "Te3": "4 Ag (1 at 2.92, 1 at 2.94 and 2 at 3.05 Å) and 2 Bi at 3.01 Å"}, "lowest_mixture_of_other_formulas": [{"formula": "Ag2Te", "space_group": "P2_1/c", "share_of_atoms": 0.5, "formation_energy_eV_per_atom": -0.081, "structure_is_from": "the Materials Project"}, {"formula": "Bi2Te3", "space_group": "R-3m", "share_of_atoms": 0.417, "formation_energy_eV_per_atom": -0.268, "structure_is_from": "the Materials Project"}, {"formula": "Te", "share_of_atoms": 0.083}], "energy_above_that_mixture_meV_per_atom": 81, "lower_form_from_a_second_start": {"space_group": "C2/c", "cell": {"a": 7.32, "b": 12.769, "c": 7.444, "beta": 109.72}, "sites": [["Ag", "4e", 0, 0.2368, 0.25], ["Ag", "4e", 0, 0.5872, 0.25], ["Bi", "4e", 0, 0.9272, 0.25], ["Te", "4c", 0.25, 0.25, 0], ["Te", "8f", 0.2268, 0.4108, 0.4906]]}}, "notes_on_the_results": {"notes": ["The crystal's relaxation began in space group Cc with 12 atoms in the primitive cell, and ended within 0.03 Å of the higher symmetry of space group Cmcm.", "Through its 6 Te, Ag1 shares edges with 6 Ag and 6 Bi, and corners with 5 Ag (Ag–Te–Ag 172 to 180°) and 1 Bi. Through its 6 Te, Ag2 shares edges with 8 Ag and 4 Bi, and corners with 5 Ag (Ag–Te–Ag 173 to 180°) and 1 Bi. Through its 6 Te, Bi shares edges with 10 Ag and 2 Bi, and corners with 2 Ag and 4 Bi (Bi–Te–Bi 176 to 180°).", "Started from a learned potential's guess instead, DFT relaxes the crystal into another form, with space group C2/c and 27.29 Å³ per atom, which is 32 meV per atom lower, and which the energy above the hull doesn't count.", "Neighbours in that form: Ag1 has 6 Te (2 at 2.95, 2 at 2.98 and 2 at 3.02 Å) [AgTe₆ octahedron, angles 84 to 100°]. Ag2 has 6 Te (2 at 2.94, 2 at 2.97 and 2 at 3.00 Å) [AgTe₆ octahedron, angles 83 to 94°]. Bi has 6 Te (2 at 3.07, 2 at 3.10 and 2 at 3.11 Å) [BiTe₆ octahedron, angles 86 to 95°]. Te1 has 4 Ag (2 at 2.97 and 2 at 3.02 Å) and 2 Bi at 3.10 Å. Te2 has 4 Ag at 2.94 to 3.00 Å and 2 Bi at 3.07 and 3.11 Å. The shortest Ag–Bi distance is 3.95 Å.", "The other values and the later notes are of the crystal, and not of that form.", "No lower state came from starting with parallel or opposed spins."], "on_the_method": {"known_error": "On compounds with a large volume per atom in our tests, it missed measured formation enthalpies by 0.06 eV per atom and volumes by 1.7% on average. Its competing phases and elements may have used any of our builds. Put on one zero, their energies agreed within 0.13 meV per atom in nine of ten, but about one magnetic run in fifty ended in another state."}}, "run_times": {"relaxation_and_ground_state": ["The learned potential PET-MAD, first guess at the structure, which DFT may not use (12 atoms): 18 s on 4 vCPUs (AMD EPYC).", "r²SCAN+rVV10 single point, 2 runs (12 atoms, 3×3×3 k-mesh, spin-polarised): 41 to 55 s each on 4 vCPUs (Intel Xeon).", "r²SCAN+rVV10 single point, 20 runs (light settings): from 7 s (12 atoms, 108 k-points) to 59 s (24 atoms, 60 k-points, spin-polarised) on 16 vCPUs (Intel Xeon), summing to 10 min.", "r²SCAN+rVV10 relaxation, 9 runs (12 atoms): from 13 s (36 k-points, 2 steps) to 2.0 min (36 k-points, spin-polarised, 18 steps) on 16 vCPUs (Intel Xeon), summing to 11 min.", "r²SCAN+rVV10 single point with band energies (12 atoms, 135 k-points, bands at 211 k-points): 93 s on 16 vCPUs (Intel Xeon).", "r²SCAN+rVV10 single point with density of states (12 atoms, 60 k-points, 480-point k-mesh for the density of states): 30 s on 16 vCPUs (Intel Xeon).", "r²SCAN+rVV10+SOC single point with density of states (12 atoms, 60 k-points, 480-point k-mesh for the density of states): 62 s on 16 vCPUs (AMD EPYC).", "Together these used 6.6 vCPU-hours."]}}